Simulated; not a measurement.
{"formula": "Ba3SbN", "space_group": "P6_3/mmc", "property": "point defect", "of": {"defect": "interstitial H"}, "method": {"name": "DD-RSH-CAM supercell at one k-point, with the atoms held where r²SCAN+rVV10 left them after a search in PBEsol, and corrected for its size", "program": "VASP 6.6.1, with our DFT code for the band gap and the permittivities, and pydefect 0.10.1 for the correction", "known_error": "Hydrogen's levels were 0.13 eV from measured ones on average in eight semiconductors."}, "notes": ["Charges from +1 to −1 were calculated, in a supercell of 50 atoms whose images lie 10.0 Å apart. There, at one mean-value k-point, away from Γ, VASP relaxed eleven defect structures with PBEsol, and then, with r²SCAN+rVV10, the best at each charge that the defect held. A relaxation stops, often at its first step in the second functional, once it is predicted to gain under 4 meV more in the first or 8 meV in the second, and that gain is counted. One that runs out of steps may have up to 50 meV left. The size correction (after Kumagai and Oba) uses a static permittivity of 25 to 49 by axis.", "Only its likeliest places were calculated, so a lower one may have been missed. Only the nearest neighbours are listed, so longer bonds may be left out.", "A shallow level's depth isn't the hybrid's own, since the model takes its mass and permittivity from the study in r²SCAN.", "The remaining notes are on the crystal's structure and ground state.", "Without spin–orbit coupling, a narrow gap in r²SCAN+rVV10 of a compound of Sb, Te, Hg or Tl can be too wide as well as too narrow."], "caution": "The crystal's structure or ground state is in some doubt; see the notes after the results.", "structure": {"cell": {"a": 7.529, "c": 6.627}, "sites": [["Ba", "6h", 0.8396, 0.6792, 0.25], ["Sb", "2c", "1/3", "2/3", 0.25], ["N", "2a", 0, 0, 0]], "relaxed_in": "r²SCAN+rVV10", "starting_structure": "a calculated one from the Materials Project"}, "values": {"host_band_gap_eV": 1.5, "stable_charges": [1, 0], "transition_levels": [{"charges": "+1/0", "above_valence_band_eV": 1.5, "below_conduction_band_eV": 0.0, "kind": "shallow donor"}]}, "ground_state": {"method": "r²SCAN+rVV10", "program": "our DFT code", "energy_above_hull_meV_per_atom": 0, "magnetic_order": "none"}, "notes_on_the_results": {"notes": ["VASP then ran DD-RSH-CAM on three of the defect's structures and on the perfect cell, with the atoms held. Those are the states that were stable in r²SCAN or might become so, and the hybrid hasn't tested any other charge. The valence-band top is the perfect cell's highest level, moved by r²SCAN's step from its k-point to the true top, and the gap of 1.5 eV is DD-RSH-CAM's by our DFT code. These values leave out spin–orbit coupling, which narrows the ground state's gap by 0.09 eV. DD-RSH-CAM's share of exact exchange falls from 100% at short range to 11% at long range, which is the inverse of the crystal's electronic permittivity, and is half way between at 0.4 Å.", "As the Fermi level rises through the gap, the defect's charge goes from +1 to 0. (+1/0) is shallow: no deeper state of its electron was found, and a hydrogen-like model with a calculated band mass of 0.36 free-electron masses binds it by under 0.01 eV. No negative state was found to be stable in the gap (though the crossing (+1/−1) lies only 0.04 eV inside the conduction band).", "Counting from the valence-band top, the study from r²SCAN+rVV10's energies, in HSE06's gap of 1.4 eV, has (+1/−1) at 1.23 eV. That puts (+1/−1) 0.20 eV below HSE06's conduction-band bottom.", "At a charge of +1, it has 1 N at 1.03 Å.", "The remaining notes are on the crystal's structure and ground state.", "Learned potentials relaxed some other structures of this formula and put them higher, and DFT didn't calculate them, so one may still be lower."]}, "run_times": {"this_property": ["Our DFT code, r²SCAN DFPT permittivity and Born charges with their ground state (10 atoms, 80 k-points, 252-point k-mesh for the density and further k-points of its own for the field's response): 31 s on 16 vCPUs (AMD EPYC).", "Our DFT code, RPA@r²SCAN dielectric matrix at one q-point with its ground state (10 atoms, 2 k-points, 1,357 empty bands, 150 eV screening cutoff): 35 s on 16 vCPUs (AMD EPYC).", "Our DFT code, DD-RSH-CAM single point (10 atoms, 4×4×4 k-mesh): 63 s on 16 vCPUs (AMD EPYC).", "Our DFT code, DD-RSH-CAM's screened stand-in single point with band energies (10 atoms, 4×4×4 k-mesh, bands at 2 k-points): 1.7 min on 16 vCPUs (AMD EPYC).", "Our DFT code, r²SCAN single point, 2 runs (10 atoms): 8 s (36 k-points) and 11 s (150 k-points) on 4 vCPUs.", "Our DFT code, r²SCAN single point with band energies, 2 runs (10 atoms, 36 k-points): 10 s (bands at 3 k-points) and 16 s (bands at 40 k-points) on 4 vCPUs (AMD EPYC).", "Our DFT code, HSE06 single point with band energies (10 atoms, 4×4×4 k-mesh, bands at 2 k-points): 89 s on 16 vCPUs (AMD EPYC).", "Our DFT code, r²SCAN single point with band energies (10 atoms, 80 k-points, bands at 4 k-points): 9 s on 4 vCPUs (AMD EPYC).", "Our DFT code, r²SCAN DFPT Γ-point phonons, permittivity and Born charges with their ground state (10 atoms, 80 k-points, 252-point k-mesh for the density and further k-points of its own for the field's response): 62 s on 16 vCPUs (AMD EPYC).", "pydefect, finite-size charge corrections, 13 runs: 2 to 3 s each on 4 vCPUs (AMD EPYC), summing to 29 s.", "Its runs, timed or not, include those on the perfect crystal, and the semilocal search for the defect's structures."]}}